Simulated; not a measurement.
{"formula": "Ni3Se4", "space_group": "P-1", "property": "band gap", "method": {"name": "HSE06, without phonons or spin–orbit coupling", "program": "dft", "known_error": "In our tests HSE06 left no gap in two magnets that are measured to have one of about 1 eV or more."}, "notes": ["The calculation keeps the crystal's symmetry, so it could miss a gap that needs orbitals or charges to order, or atoms to pair.", "The remaining notes are on the crystal's structure and ground state.", "Without a U, r²SCAN can turn an insulating sulfide or selenide with moments into a metal, as r²SCAN did GaV₄S₈ in our tests, though most such metals had no gap in HSE06 either.", "r²SCAN can give a metal moments that are too large, or that the real one lacks, and can choose the wrong order."], "structure": {"cell": {"a": 3.741, "b": 6.147, "c": 6.116, "alpha": 63.39, "beta": 77.04, "gamma": 86.34}, "sites": [["Ni", "1a", 0, 0, 0], ["Ni", "2i", 0.3285, 0.2934, 0.4607], ["Se", "2i", 0.1136, 0.4561, 0.7466], ["Se", "2i", 0.4098, 0.0433, 0.2473]], "relaxed_in": "r²SCAN", "starting_structure": "a calculated one from the Alexandria database"}, "values": {"band_gap_eV": 0.0}, "measured": ["Measured on Ni3Se4 (C2/m): band gap 0 eV (metallic, no gap)."], "ground_state": {"method": "r²SCAN", "program": "dft", "energy_above_hull_meV_per_atom": 47, "band_gap_eV": 0.0, "magnetic_order": "antiferromagnetic"}, "notes_on_the_results": {"notes": ["The remaining notes are on the crystal's structure and ground state.", "The crystal lies 47 meV per atom above another structure of this formula, one from the Materials Project in space group Fd-3m."]}, "run_times": {"this_property": ["HSE06 single point with band energies, 2 runs (14 atoms, 72 k-points, bands at 13 k-points, spin-polarised): 2.0 to 2.1 min each on 16 vCPUs (AMD EPYC).", "PBEsol+U single point, 6 runs (14 atoms, 18 k-points, spin-polarised): 9 to 26 s each on 4 vCPUs, summing to 2.2 min.", "PBEsol+U search for the lowest filling of the orbitals (14 atoms, 18 k-points, spin-polarised, light settings): 74 s on 4 vCPUs (Intel Xeon).", "Together these used 80 vCPU-minutes."]}}